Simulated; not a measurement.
{"formula": "TiNb3Ga2N2", "space_group": "P3m1", "property": "orbital make-up of the electronic states", "method": {"name": "r²SCAN, with Löwdin's projections of the states", "program": "our DFT code", "known_error": "In our tests on 61 crystals, our DFT code and VASP agreed within 0.05 eV on a centre and 1 point on a share nine times in ten, but another choice of orbitals often changes a share by 10 to 60% of itself, and typically moves a centre by 0.1 eV, or by 0.3 for an early metal's d and 0.7 for a metal's p."}, "notes": ["Our DFT code projects the states on free atoms' orbitals, made orthogonal by Löwdin's method, and our own script averages over energy, so counts and shares are approximate.", "A shell's centre is the mean energy of the middle 80% of its filled states, over all its element's atoms, and its marks are the means around their 10% and 90% points. Its count includes its share of the bonds, so a formally empty shell has one too.", "What a shell has below the lowest energy that is counted, as in the 2s bands of N, O and F, is left out, so its count can be short.", "Energies are from the Fermi level, and states are counted down to −12 eV, or −17 for Ga 4s. A shell may have gaps between its marks, so its centre is a mean and needn't be a level. Weight in a distant band can pull a mark far out, and the centre too.", "Densities of states are of both spins, and are converged to about 5%, except beside narrow peaks and in dips. Those at the Fermi level are averaged over about 0.1 eV, so beside a steep edge they take in its tail.", "The rest of the states lies in shells that aren't named, such as most elements' outer s, or in no orbital, as between the atoms. Most metals' empty p shells aren't projected on, so their neighbours' counts and shares take in part of that weight."], "values": {"filled_shells": {"Ti 3d": {"electrons_per_atom": 2.7, "centre_eV": -2.88, "lower_mark_eV": -6.6, "upper_mark_eV": -0.3}, "Nb 4d": {"electrons_per_atom": 3.9, "centre_eV": -3.13, "lower_mark_eV": -6.8, "upper_mark_eV": -0.6}, "Ga 4s": {"electrons_per_atom": 1.1, "centre_eV": -6.69, "lower_mark_eV": -9.5, "upper_mark_eV": -3.5}, "Ga 4p": {"electrons_per_atom": 2.1, "centre_eV": -3.38, "lower_mark_eV": -7.7, "upper_mark_eV": -1.5}, "N 2p": {"electrons_per_atom": 4.0, "centre_eV": -6.11, "lower_mark_eV": -7.3, "upper_mark_eV": -4.0}}, "states_at_the_fermi_level_per_eV_per_atom": 0.34, "mean_states_per_eV_per_atom_in_ranges_from_the_fermi_level": {"−1.5 to 0 eV": 0.38, "−0.3 to 0 eV": 0.34, "0 to 0.3 eV": 0.4, "0 to 1.5 eV": 0.66}, "shares_at_the_fermi_level_percent": {"Nb 4d": 57, "Ti 3d": 31, "Ga 4p": 5, "N 2p": 5, "Ga 4s": 1, "the rest": 2}, "states_at_the_fermi_level_per_eV_per_atom_of_its_element": {"Ti 3d": 0.84, "Nb 4d": 0.52, "Ga 4s": 0.015, "Ga 4p": 0.064, "N 2p": 0.062}}, "structure": {"cell": {"a": 3.001, "c": 13.968}, "sites": [["Ti", "1a", 0, 0, 0], ["Nb", "1a", 0, 0, 0.3128], ["Nb", "1b", "1/3", "2/3", 0.5074], ["Nb", "1b", "1/3", "2/3", 0.8248], ["Ga", "1a", 0, 0, 0.6656], ["Ga", "1b", "1/3", "2/3", 0.1541], ["N", "1c", "2/3", "1/3", 0.4103], ["N", "1c", "2/3", "1/3", 0.9207]], "relaxed_in": "r²SCAN", "starting_structure": "a calculated one from the Open Quantum Materials Database"}, "ground_state": {"method": "r²SCAN", "program": "our DFT code", "energy_above_hull_meV_per_atom": 100, "magnetic_order": "none"}, "notes_on_the_results": {"notes": ["Within 1.5 eV of the Fermi level the density of states, per eV and atom and averaged over about 0.1 eV, is highest (0.92) at +1.35 eV. Within 1.5 eV of the Fermi level it is lowest (0.25) at −1.15 eV."]}, "run_times": {"this_property": ["Our DFT code, r²SCAN single point with density of states (8 atoms, 588 k-points, 3,125-point k-mesh for the density of states): 23 s on 16 vCPUs (AMD EPYC)."]}}